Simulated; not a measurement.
{"film": "densified amorphous SiO₂", "guest": "Pd", "method": "Plane-wave PAW DFT in our DFT code, at Γ, in fixed periodic cells with one added atom of the guest. Many starts were proposed by a learned potential, and r²SCAN found every structure here, with a cutoff of 330 eV, coarse grids and a held total spin. Energies are single points at those structures, with a free spin and the program's search for lower electronic states, in r²SCAN, r²SCAN+rVV10 and PBEsol at 570 eV, and in HSE06 and DD-PBE0 at 510 eV. (The cutoffs are smooth, and the program's warnings quote their upper ends, 10% higher.) Another method may prefer another site, spin or path than r²SCAN's. DD-PBE0 is PBE0 with 1/ε∞ of exact exchange, here 0.43. A full shell with a wide gap was tested for a magnetic state only in r²SCAN. There is no spin–orbit coupling, and no thermal or zero-point term. A cell's highest filled and lowest empty Kohn–Sham levels are given where they lie at the guest, shifted for its images, which can put them outside the gap.", "cells": "The film is modelled by 5 periodic cells, with no surface, which were chosen from 12 for a low energy and a wide gap. Each was built from chosen groups, with no dangling bond, by Wooten, Winer and Weaire's bond switching on our own rough springs, at a chosen 2.7 g/cm³, so its chemistry is assumed, and a deposited film has more defects. The learned potential PET-MAD-S 1.6 then relaxed each, with or without a brief anneal, and kept whichever of 40 or more local disturbances lowered it, and r²SCAN+rVV10 relaxed it to zero stress. This record uses 2 of them.", "check_against_measurements": "We found no measured energy of solution or charge level to check these against. Ten ions' bonds in silica, two silicate glasses and As₂Se₃ were a mean of 3.7% from those in X-ray absorption, and mostly too long, which missed our mark of 3%. The measured ions have compensating charges nearby, which these lack, and six are in a glass of another composition.", "known_errors": "Cells scatter by a median 0.14 eV, and in 10 trials another seed's first search moved the stablest energy by a mean of 0.15 eV (each about 6% of a typical one), and at worst by 0.65 eV. In cells four times as large, 9 energies at charge +1 moved by a mean of 0.02 eV (about 1%), 16 at +2 by 0.10 eV (2%), and 10 at higher charges by 0.25 eV (5%), and at worst by 0.53 eV. About a tenth of charged sites have a potential that is centred away from the guest, and can be further off. VASP's r²SCAN, at the same structures, differed from 21 energies of solution by a mean of 0.04 eV (1.5%). A search twice as hard found a site over 0.1 eV lower for 16 of 81 charges, and ended that much higher for 3. Real films have rarer and deeper sites, and other defects, than a few small cells do, and their density may differ.", "film_alone": {"atoms_in_a_cell": {"Si": 40, "O": 80}, "density_g_per_cm3": 2.57, "r²SCAN_permittivity_at_Γ_as_a_median_of_three_cells": {"static": 4.32, "optical": 2.33}, "gap_at_Γ_eV": {"r²SCAN": 6.37, "r²SCAN+rVV10": 6.26, "PBEsol": 5.62, "HSE06": 7.54, "DD-PBE0": 10.23}}, "definitions": "An energy of solution is that of moving one atom from its own crystal (fcc Pd, relaxed in each semilocal method on a dense mesh), or from the vacuum, to the lowest site found in a cell. Any electrons go to or from the middle of that method's gap. A real contact sets another Fermi level, and each eV higher adds the charge × 1 eV, so a negative energy needn't mean that the metal dissolves. A charge is the whole cell's, and needn't be the guest's oxidation state. Its images are corrected by Kumagai and Oba's scheme. Charges from −1 to +2 were tried. A learned potential relaxed over 100 starts in a cell, in its voids and its bonds, and at each charge r²SCAN relaxed the lowest few and some others. The guest replaces no atom, so a slow reaction with the film could end lower. A charge has values only if r²SCAN leaves no loose electron, hole or spin in the film in at least half of the cells, though the film's own bonds may take up or give a pair of electrons. A level under 0 or over the gap lies in a band. Two of the film's atoms count as bonded up to 0.33 Å over their covalent radii's sum, unless both are Si, Ge, B or P and they share two or more N, O or C neighbours. A bond is listed as broken or made only if their distance also changes by over 0.5 Å, and a metal's contacts with metals, Si or Ge aren't listed.", "stablest_charge_at_mid-gap": {"r²SCAN": "0", "r²SCAN+rVV10": "0", "PBEsol": "0", "HSE06": "+1", "DD-PBE0": "+1"}, "its_mean_energy_of_solution_eV": {"from_its_crystal": {"r²SCAN": 2.65, "r²SCAN+rVV10": 2.62, "PBEsol": 2.83}, "from_the_free_atom": {"r²SCAN": -1.45, "r²SCAN+rVV10": -1.82, "PBEsol": -1.62, "HSE06": -0.78, "DD-PBE0": -1.19}}, "references'_moments_μB": {"an_atom_of_its_crystal": {"r²SCAN": 0.4, "r²SCAN+rVV10": 0.4, "PBEsol": 0.2}}, "mean_charge_levels_over_the_valence_edge_eV": {"r²SCAN": {"+2/+1": 0.55, "+1/0": 2.96, "0/−1": 5.15}, "r²SCAN+rVV10": {"+2/+1": 0.58, "+1/0": 2.97, "0/−1": 5.13}, "PBEsol": {"+2/+1": 0.32, "+1/0": 2.25, "0/−1": 4.74}, "HSE06": {"+2/+1": 1.11, "+1/0": 3.96, "0/−1": 6.08}, "DD-PBE0": {"+2/+1": 2.6, "+1/0": 5.9, "0/−1": 7.73}}, "methods_agree_on": {"the_stablest_charge": false, "the_sign_from_its_crystal": true, "the_sign_from_the_free_atom": true}, "by_charge": {"−1": {"mean_from_its_crystal_eV": {"r²SCAN": 4.61, "r²SCAN+rVV10": 4.62, "PBEsol": 4.76}, "mean_from_the_free_atom_eV": {"r²SCAN": 0.51, "r²SCAN+rVV10": 0.18, "PBEsol": 0.32, "HSE06": 1.72, "DD-PBE0": 2.2}, "r²SCAN_lowest_sites": {"cell 1": {"from_its_crystal_eV": 4.58, "charge_correction_in_that_eV": 0.4, "film's_bonds_changed": {"broken": {"Si–O": 1}}, "neighbours_Å": "O 2.13, Si 2.21, O 2.40", "guest's_Bader_charge_e": -0.21, "cell's_moment_μB": 1.0, "guest's_Hirshfeld_moment_μB": 0.58, "highest_filled_level": {"over_the_film's_valence_edge_eV": 4.73, "share_on_the_guest": 0.51}, "lowest_empty_level": {"over_the_film's_valence_edge_eV": 5.97, "share_on_the_guest": 0.56}, "atoms_within_3.6_Å_of_the_guest_xyz": "O -0.51 0.88 -1.87; Si 2.12 -0.54 0.36; O -2.20 0.85 0.46; Si 0.73 0.51 -2.75; O 1.14 2.43 1.11; O -1.25 -0.11 2.66; O 1.29 -1.05 -2.66; Si -2.61 0.09 1.84; O 2.74 0.38 1.65; O 2.31 -2.10 0.84; O -1.26 -2.99 0.56; Si -2.34 2.43 0.04; O -0.98 3.23 -0.22; O 3.42 -0.37 -0.69; O 1.07 -1.06 3.24; O -0.44 -2.99 -1.93"}, "cell 2": {"from_its_crystal_eV": 4.64, "charge_correction_in_that_eV": 0.34, "film's_bonds_changed": {"broken": {"Si–O": 2}, "made": {"Si–O": 2}}, "neighbours_Å": "Si 2.19, O 2.30, O 2.49", "guest's_Bader_charge_e": -0.31, "cell's_moment_μB": 1.0, "guest's_Hirshfeld_moment_μB": 0.58, "highest_filled_level": {"over_the_film's_valence_edge_eV": 4.31, "share_on_the_guest": 0.53}, "lowest_empty_level": {"over_the_film's_valence_edge_eV": 5.34, "share_on_the_guest": 0.57}, "atoms_within_3.6_Å_of_the_guest_xyz": "Si -1.32 1.75 -0.11; O 1.75 -1.21 0.88; O 0.09 0.03 2.49; O -1.75 -0.58 -2.04; Si 1.03 -1.31 2.34; O -0.52 2.65 -1.30; O -1.77 -2.64 -0.31; O -1.22 2.88 1.09; O -2.99 1.50 -0.24; Si -2.63 -1.76 -1.35"}}}, "0": {"mean_from_its_crystal_eV": {"r²SCAN": 2.65, "r²SCAN+rVV10": 2.62, "PBEsol": 2.83}, "mean_from_the_free_atom_eV": {"r²SCAN": -1.45, "r²SCAN+rVV10": -1.82, "PBEsol": -1.62, "HSE06": -0.59, "DD-PBE0": -0.41}, "r²SCAN_lowest_sites": {"cell 1": {"from_its_crystal_eV": 2.63, "film's_bonds_changed": "none", "neighbours_Å": "O 2.10, O 2.20, Si 2.31", "guest's_Bader_charge_e": -0.01, "cell's_moment_μB": 0, "highest_filled_level": {"over_the_film's_valence_edge_eV": 2.77, "share_on_the_guest": 0.83}, "lowest_empty_level": {"over_the_film's_valence_edge_eV": 5.94, "share_on_the_guest": 0.29}, "atoms_within_3.6_Å_of_the_guest_xyz": "O 0.88 -1.15 -1.53; O -0.22 1.18 1.85; Si 1.79 -1.46 -0.07; Si -1.61 0.50 2.40; O -2.65 0.52 1.16; O 1.82 -1.78 1.58; O 2.98 -0.36 -0.29; O 2.20 1.88 1.10; O -0.91 3.00 -0.26; Si 1.25 1.70 2.38; Si -0.11 -1.93 -2.55; O -0.37 1.79 -2.65; O -2.60 1.36 -1.40; O -1.36 -1.03 2.83; Si -1.46 2.48 -1.71; O -1.09 -0.76 -3.14; Si 3.34 1.13 0.20; O -0.85 -3.06 -1.65"}, "cell 2": {"from_its_crystal_eV": 2.66, "film's_bonds_changed": "none", "neighbours_Å": "O 2.13, O 2.29, Si 2.34", "guest's_Bader_charge_e": 0.05, "cell's_moment_μB": 0, "highest_filled_level": {"over_the_film's_valence_edge_eV": 3.02, "share_on_the_guest": 0.85}, "atoms_within_3.6_Å_of_the_guest_xyz": "O 1.78 0.85 0.82; O -2.08 -0.90 -0.30; Si 1.08 -0.15 2.07; O -0.37 -0.52 2.78; O -0.21 -2.63 -1.54; O -2.04 1.17 -2.10; Si -2.94 0.03 -1.34; O 2.10 -1.45 1.99; O 2.20 -2.06 -1.22; O -0.83 2.49 1.98; Si 1.13 -2.35 -2.39; Si -2.73 -2.24 0.45; Si 3.41 0.92 0.70"}}}, "+1": {"mean_from_its_crystal_eV": {"r²SCAN": 2.87, "r²SCAN+rVV10": 2.79, "PBEsol": 3.38}, "mean_from_the_free_atom_eV": {"r²SCAN": -1.22, "r²SCAN+rVV10": -1.65, "PBEsol": -1.06, "HSE06": -0.78, "DD-PBE0": -1.19}, "r²SCAN_lowest_sites": {"cell 1": {"from_its_crystal_eV": 2.83, "charge_correction_in_that_eV": 0.36, "film's_bonds_changed": "none", "neighbours_Å": "O 2.28, O 2.31, O 2.38, O 2.45", "guest's_Bader_charge_e": 0.69, "cell's_moment_μB": 1.0, "guest's_Hirshfeld_moment_μB": 0.84, "highest_filled_level": {"over_the_film's_valence_edge_eV": 1.15, "share_on_the_guest": 0.87}, "lowest_empty_level": {"over_the_film's_valence_edge_eV": 2.67, "share_on_the_guest": 0.81}, "atoms_within_3.6_Å_of_the_guest_xyz": "O -0.87 1.52 1.46; O 2.17 0.79 0.06; O 0.99 -1.99 -0.85; O -1.91 -1.53 0.09; O 0.06 -2.25 1.58; Si -1.53 -1.91 1.64; O -0.47 -0.52 -2.96; Si 2.41 1.03 -1.59; O 1.16 1.36 -2.56; Si 0.84 -3.08 0.41; O -1.88 -0.65 2.57; Si -1.31 0.82 2.90; Si -1.14 3.10 1.00; Si 2.12 -1.90 -2.04; O 2.86 -0.46 -2.05; Si 3.42 0.23 1.03"}, "cell 2": {"from_its_crystal_eV": 2.91, "charge_correction_in_that_eV": 0.36, "film's_bonds_changed": "none", "neighbours_Å": "O 2.31, O 2.33, O 2.38", "guest's_Bader_charge_e": 0.7, "cell's_moment_μB": 1.0, "guest's_Hirshfeld_moment_μB": 0.86, "highest_filled_level": {"over_the_film's_valence_edge_eV": 0.98, "share_on_the_guest": 0.88}, "lowest_empty_level": {"over_the_film's_valence_edge_eV": 2.3, "share_on_the_guest": 0.83}, "atoms_within_3.6_Å_of_the_guest_xyz": "O 1.02 2.05 -0.34; O -1.76 0.79 -1.30; O 1.48 -0.87 1.64; O -2.31 0.86 1.13; O 0.46 -2.88 0.48; O -0.57 -0.10 2.97; O 2.97 0.36 -0.87; Si 2.28 1.72 -1.39; Si 1.89 -2.37 1.06; Si -3.06 1.08 -0.29; Si -1.83 0.87 2.68; Si 0.93 -0.63 3.19; Si 0.67 3.36 0.65; Si -1.69 0.86 -2.94"}}}, "+2": {"mean_from_its_crystal_eV": {"r²SCAN": 5.51, "r²SCAN+rVV10": 5.34, "PBEsol": 5.87}, "mean_from_the_free_atom_eV": {"r²SCAN": 1.41, "r²SCAN+rVV10": 0.9, "PBEsol": 1.42, "HSE06": 1.88, "DD-PBE0": 1.32}, "r²SCAN_lowest_sites": {"cell 1": {"from_its_crystal_eV": 5.58, "charge_correction_in_that_eV": 1.46, "film's_bonds_changed": "none", "neighbours_Å": "O 2.14, O 2.25, O 2.30, O 2.32, O 2.47, O 2.62", "guest's_Bader_charge_e": 1.18, "cell's_moment_μB": 2.0, "guest's_Hirshfeld_moment_μB": 1.46, "lowest_empty_level": {"over_the_film's_valence_edge_eV": -0.11, "share_on_the_guest": 0.73}, "atoms_within_3.6_Å_of_the_guest_xyz": "O -0.99 -0.25 -1.89; O -0.38 -2.22 0.05; O 1.57 1.07 1.30; O -2.00 0.51 1.06; O 2.38 -0.50 -0.47; O -0.91 2.46 -0.01; O 1.00 1.41 -2.24; Si 2.74 -0.10 1.09; Si -1.68 2.12 1.38; Si -0.08 0.55 -3.07; O -0.54 2.05 2.54; Si -1.12 -2.79 1.46; O 1.35 -2.39 -1.91; Si -2.64 -0.65 -2.00; Si 0.03 -3.11 -1.35; O 2.46 -1.35 2.04; Si 1.09 2.16 2.50; Si 2.77 -1.83 -1.39"}, "cell 2": {"from_its_crystal_eV": 5.44, "charge_correction_in_that_eV": 1.43, "film's_bonds_changed": "none", "neighbours_Å": "O 2.22, O 2.27, O 2.34, O 2.36, O 2.37, O 2.43", "guest's_Bader_charge_e": 1.2, "cell's_moment_μB": 2.0, "guest's_Hirshfeld_moment_μB": 1.46, "lowest_empty_level": {"over_the_film's_valence_edge_eV": -0.1, "share_on_the_guest": 0.72}, "atoms_within_3.6_Å_of_the_guest_xyz": "O -2.07 0.10 -0.80; O -0.16 0.14 2.25; O -1.41 -1.76 0.64; O 0.53 2.16 -0.79; O 0.64 0.09 -2.28; O 2.08 -0.37 1.21; Si 1.44 0.28 2.57; Si 1.19 1.67 -2.25; Si -2.78 -1.28 -0.18; O -2.42 1.38 2.05; Si 0.28 -1.29 -3.20; O 3.25 -0.66 -1.03; Si -2.81 1.40 -1.54; O -0.78 3.21 1.24; Si -1.43 0.74 3.17; Si 0.33 3.56 0.13; O 0.71 -2.61 -2.37"}}}}, "run_times": ["the guest's starting places, by geometry alone, 2 runs: 14 to 18 s each on 4 vCPUs (AMD EPYC 9755).", "relaxations with a learned potential, and not DFT, 16 runs (121 atoms): 3 to 25 s each on one shared H100.", "relaxations at each charge, in r²SCAN at the searches' cutoff, in our DFT code, 2 runs (121 atoms): 114 to 118 s each on one H100.", "single points in r²SCAN, then r²SCAN+rVV10, then PBEsol, with the search for lower states, in our DFT code, 10 runs (120 to 121 atoms): 51 to 346 s each on 8 vCPUs (AMD EPYC, AMD EPYC 9755).", "single points in HSE06, then DD-PBE0, with the search for lower states, in our DFT code, 2 runs (120 atoms): 13 to 21 s each on one H200.", "single points in HSE06, then DD-PBE0, with the search for lower states, in our DFT code, 8 runs (121 atoms): 28 to 49 s each on one H100.", "relaxations of the film with the guest taken out, in r²SCAN at the searches' cutoff, in our DFT code, 2 runs (120 atoms): 219 to 346 s each on 4 vCPUs (AMD EPYC 9755).", "single points in r²SCAN, with the search for lower states, in our DFT code (120 atoms): 71 s on 8 vCPUs (AMD EPYC 9755).", "the free atom in r²SCAN, in our DFT code (1 atoms): 465 s on 8 vCPUs (AMD EPYC).", "the free atom in r²SCAN+rVV10, in our DFT code (1 atoms): 400 s on 8 vCPUs (AMD EPYC).", "the free atom in PBEsol, in our DFT code (1 atoms): 123 s on 8 vCPUs (AMD EPYC).", "the free atom in HSE06, in our DFT code (1 atoms): 120 s on 8 vCPUs (AMD EPYC).", "the free atom in DD-PBE0, in our DFT code (1 atoms): 184 s on 8 vCPUs (AMD EPYC 9755).", "the guest's own crystal, relaxed in r²SCAN, in our DFT code (1 atoms): 10 s on 8 vCPUs (AMD EPYC).", "the guest's own crystal, relaxed in r²SCAN+rVV10, in our DFT code (1 atoms): 13 s on 8 vCPUs (AMD EPYC).", "the guest's own crystal, relaxed in PBEsol, in our DFT code (1 atoms): 11 s on 8 vCPUs (AMD EPYC)."]}